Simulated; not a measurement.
{"formula": "NaTl2", "space_group": "I4/mmm", "property": "plasma frequency and Fermi velocity", "method": {"name": "r²SCAN", "program": "The DFT code and BoltzTraP2 26.3.1", "known_error": "In our tests on 28 metals, its plasma frequencies missed the measured ones by 13% in the median and were mostly too high, most of all in the magnets Fe and FeSn, at 1.7 and 2.6 times the measured."}, "notes": ["BoltzTraP2 interpolated the bands from 244 irreducible k-points. The sums over the Fermi surface are at 300 K, without spin–orbit coupling. The plasma frequency is Drude's, unscreened. All electrons are taken to have one mean free path λ, which isn't calculated. Correlations that make electrons heavier are left out."], "structure": {"cell": {"a": 3.61, "c": 12.874}, "sites": [["Na", "2a", 0, 0, 0], ["Tl", "4e", 0, 0, 0.3325]], "relaxed_in": "r²SCAN", "starting_structure": "a calculated one from the Open Quantum Materials Database"}, "values": {"plasma_frequency_eV": 5.63, "rms_fermi_velocity_1e5_m_per_s": 9.77, "resistivity_times_mean_free_path_1e-16_ohm_m2": 16.5, "lowest_plasma_frequency_eV": 5.06, "highest_plasma_frequency_eV": 5.9, "resistivity_times_mean_free_path_along_best_axis_1e-16_ohm_m2": 15.3, "resistivity_times_mean_free_path_along_worst_axis_1e-16_ohm_m2": 19.5}, "ground_state": {"method": "r²SCAN", "program": "dft", "energy_above_hull_meV_per_atom": 0, "magnetic_order": "none"}, "notes_on_the_results": {"notes": ["The plasma frequency is 5.90 eV in the ab plane and 5.06 along c, with a root mean square of 5.63. On their own k-mesh, these sums have 0.36 states per eV and atom at the Fermi level.", "The resistivity times λ is 15.3 × 10⁻¹⁶ Ω m² in the ab plane and 19.5 along c, with a harmonic mean of 16.5."]}, "run_times": {"this_property": ["r²SCAN single point with band energies, 3 runs (3 atoms, 512 k-points): from 8 s (bands at 100 k-points) to 11 s (bands at 320 k-points) on 4 vCPUs (Intel Xeon), summing to 30 s.", "BoltzTraP2, band interpolation and Boltzmann transport, 2 runs (3 atoms, 3 bands): 12 s (244 irreducible k-points) and 13 s (100 irreducible k-points) on 4 vCPUs (Intel Xeon).", "Together these used 3.7 vCPU-minutes."]}}